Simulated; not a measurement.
{"formula": "Ag5Rh2F12", "space_group": "C2/m", "property": "relaxed structure and formation energy", "method": {"name": "r²SCAN", "program": "dft", "known_error": "On oxides and halides in our tests, it missed measured formation enthalpies by 0.07 eV per atom and volumes by 1% on average. Its competing phases and elements may have used any of our builds. Put on one zero, their energies agreed within 0.13 meV per atom in nine of ten, but about one magnetic run in fifty ended in another state."}, "notes": ["A learned potential took the relaxation's first steps, and DFT finished it. No distortion of lower symmetry was looked for, except any that an order of spins or orbitals brings, so the crystal may be unstable against one.", "The hull is built from a list of measured and predicted phases of these elements, in the same method. Most of those were relaxed by a learned potential and then loosely by DFT, which in a few left the potential's cell as it was.", "In our tests the cohesive energies of 22 transition metals missed by 0.4 eV per atom on average, and a compound carries its elements' errors in proportion.", "A label such as Ag1 counts that element's sites, in the structure's order.", "The formation energy is relative to fcc Ag, fcc Rh and F₂ molecules.", "Our list of phases has no other structure of this formula, so none was compared.", "Its gap is called direct or indirect in the zone of the magnetic cell, which is twice as large as the crystal's primitive cell and folds its bands.", "r²SCAN can choose the wrong magnetic order, or give one to a crystal that really has none."], "caution": "Some of these results are doubtful; see the notes after them.", "values": {"formation_energy_eV_per_atom": -1.445, "energy_above_hull_meV_per_atom": 56, "cohesive_energy_eV_per_atom": 3.33, "band_gap_eV": 0.56, "gap_is_direct": false, "least_direct_gap_eV": 0.65, "density_g_per_cm3": 5.85, "volume_Å3_per_atom": 14.55, "magnetic_order": "antiferromagnetic", "kind_of_order_is_decided_in_this_method": true, "net_moment_μB_per_formula_unit": 0.0, "dimensions_of_bonding": 3, "is_polar": false, "nearest_neighbours_Å": {"Rh–F": 1.97, "Ag–F": 2.15}, "neighbours": {"Ag1": "6 F (4 at 2.15 and 2 at 2.42 Å) [AgF₆ octahedron, uneven bonds, angles 84 to 96°]", "Ag2 and Ag3": "7 F at 2.38 to 2.66 Å and 1 Ag at 3.09 Å", "Rh": "6 F (2 at 1.97, 2 at 1.99 and 2 at 2.01 Å) [RhF₆ octahedron, angles 79 to 100°]", "F1": "2 Rh at 1.99 Å (101° apart) and 1 Ag at 2.42 Å", "F2": "2 Rh at 2.01 Å (99° apart) and 2 Ag at 2.64 and 2.66 Å", "F3": "4 Ag (1 at 2.15 and 3 at 2.41 to 2.43 Å)", "F4": "1 Rh at 1.97 Å and 3 Ag (1 at 2.38, 1 at 2.65 and 1 at 2.66 Å)"}, "shortest_distances_of_other_pairs_Å": {"Rh–Rh": 3.04, "Ag–Rh": 3.63}, "lowest_mixture_of_other_formulas": [{"formula": "Ag3RhF6", "space_group": "P2_1/c", "share_of_atoms": 0.526, "formation_energy_eV_per_atom": -1.463, "structure_is_by_analogy": true}, {"formula": "Ag2RhF6", "space_group": "P4_2/mnm", "share_of_atoms": 0.474, "formation_energy_eV_per_atom": -1.543, "structure_is_from": "OQMD"}], "energy_above_that_mixture_meV_per_atom": 56}, "structure": {"cell": {"a": 12.935, "b": 6.122, "c": 7.37, "beta": 108.73}, "sites": [["Ag", "2a", 0, 0, 0], ["Ag", "4i", 0.2867, 0, 0.1021], ["Ag", "4i", 0.3029, 0, 0.6932], ["Rh", "4h", 0, 0.2516, 0.5], ["F", "4i", -0.0044, 0, 0.3258], ["F", "4i", 0.4956, 0, 0.3204], ["F", "8j", 0.1301, 0.2346, 0.0536], ["F", "8j", 0.1604, 0.2613, 0.5807]], "relaxed_in": "r²SCAN", "before_relaxation": {"source": "a calculated one from the Alexandria database", "space_group": "C2/m", "cell": {"a": 13.072, "b": 6.238, "c": 7.552, "beta": 107.64}, "sites": [["Ag", "2a", 0, 0, 0], ["Ag", "4i", 0.2892, 0, 0.1033], ["Ag", "4i", 0.2989, 0, 0.6986], ["Rh", "4h", 0, 0.2511, 0.5], ["F", "4i", 0.0001, 0, 0.3291], ["F", "4i", 0.5, 0, 0.3249], ["F", "8j", 0.1325, 0.2372, 0.0584], ["F", "8j", 0.1607, 0.2621, 0.5847]]}}, "notes_on_the_results": {"notes": ["Through its 6 F, Ag1 shares edges with 2 Ag, and corners with 8 Ag (Ag–F–Ag 131 to 143°) and 4 Rh. Through its 7 F, Ag2 shares edges with 7 Ag and 2 Rh, and corners with 3 Ag. Through its 7 F, Ag3 shares edges with 6 Ag and 2 Rh, and corners with 3 Ag and 2 Rh. Through its 6 F, Rh shares edges with 4 Ag and 2 Rh, and corners with 4 Ag.", "Without a U, the gap in r²SCAN of a compound with moments on an open d shell can be several times too narrow."]}, "run_times": {"relaxation_and_ground_state": ["The learned potential PET-MAD, first guess at the structure, which DFT may not use (19 atoms): 10 s on 4 vCPUs (Intel Xeon).", "r²SCAN single point, 2 runs (19 atoms): 10 s (72 k-points, light settings) and 19 s (36 k-points, spin-polarised) on 4 vCPUs (AMD EPYC).", "r²SCAN single point, 13 runs (spin-polarised): from 10 s (19 atoms, 72 k-points, light settings) to 47 s (38 atoms, 90 k-points) on 16 vCPUs (AMD EPYC), summing to 4.3 min.", "r²SCAN relaxation (19 atoms, 72 k-points, spin-polarised, 8 steps): 24 s on 16 vCPUs (AMD EPYC).", "r²SCAN single point with band energies, 2 runs (38 atoms, 90 k-points, spin-polarised): 63 s (bands at 60 k-points) and 2.4 min (bands at 156 k-points) on 16 vCPUs (AMD EPYC).", "Together these used 2.2 vCPU-hours."]}}